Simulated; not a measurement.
{"formula": "Cs2HfF6", "space_group": "P-3m1", "property": "a first look at the phonon spectrum and its stability", "method": {"name": "harmonic phonons in a learned potential, starting from the crystal as relaxed in r²SCAN", "program": "the learned potential PET-OMAD", "settings": {"potential": "PET-OMAD"}, "run_in": "PET-OMAD", "by_quantity": ["standard entropy: PET-OMAD, harmonic, on a structure that the potential relaxed and DFT didn't, at 298 K", "heat capacity: PET-OMAD, harmonic, at constant volume, on a structure that the potential relaxed and DFT didn't, at 298 K", "highest phonon at Γ without LO–TO splitting: PET-OMAD, harmonic, on a structure that the potential relaxed and DFT didn't"], "in_general": "The potential, and not DFT, relaxes the crystal. Force constants come from moving each atom in a supercell. A potential has no electric fields or spins, so the LO–TO splitting is missing. In PET-MAD, 14 of 217 non-magnetic crystals known at room temperature have imaginary modes, and nine in ten of the stable ones' entropies lie within 8% of measured ones (CRC Handbook; Robie and Hemingway, 1995). The potential gives the forces, and no DFT is run. Our own scripts relax the crystal, and find the force constants and frequencies at the calculated wavevectors. phonopy interpolates, and the scripts sum over its modes."}, "notes": ["Dispersion: every mode's frequency in cm⁻¹ along three lines from Γ, in the reciprocal axes of the conventional cell, up to the wave that doubles the primitive cell. A point with * is interpolated."], "structure": {"cell": {"a": 6.382, "c": 4.986}, "sites": [["Cs", "2d", "1/3", "2/3", 0.3032], ["Hf", "1a", 0, 0, 0], ["F", "6i", 0.1513, 0.8487, 0.7779]], "relaxed_in": "r²SCAN", "starting_structure": "a measured one from the Crystallography Open Database"}, "values": {"has_no_imaginary_phonon_by_a_learned_potential": true, "lowest_optical_phonon_at_Γ_(negative_if_imaginary)_by_a_learned_potential_in_cm⁻¹": 53, "highest_phonon_at_Γ_without_the_LO_shift_by_a_learned_potential_in_cm⁻¹": 571, "lowest_phonon_among_the_waves_that_double_the_cell_(negative_if_imaginary)_by_a_learned_potential_in_cm⁻¹": 36, "most_imaginary_phonon_(negative_or_0_if_there_is_none)_by_a_learned_potential_in_cm⁻¹": 0, "top_of_the_phonon_spectrum_by_a_learned_potential_in_cm⁻¹": 574, "mean_phonon_frequency_by_a_learned_potential_in_cm⁻¹": 197, "ratio_of_the_lowest_phonon_gap's_upper_edge_to_its_lower_(1_if_there_is_no_gap)_by_a_learned_potential": 1.12, "zero-point_energy_by_a_learned_potential_in_meV_per_atom": 36.6, "vibrational_entropy_at_298_K_by_a_learned_potential_in_J/(K·mol_of_atoms)": 37.2, "harmonic_heat_capacity_at_298_K_by_a_learned_potential_in_J/(K·mol_of_atoms)": 22.3}, "notes_on_the_results": {"notes": ["Harmonic phonons in the learned potential PET-OMAD, which learned PBEsol, from moving each atom in a supercell at least 12 Å across. The potential itself relaxed the crystal, to 19.23 Å³ per atom, and every value here is for that structure, which DFT didn't relax. The potential has no electric fields, so a polar insulator's LO–TO splitting is missing, and the top of its spectrum may be too low.", "Stability: no mode is imaginary at the wavevectors that were calculated, and the interpolation finds none between them, though it can miss a weak instability to a uniform strain.", "At Γ the optical modes are at 53, 58, 59 (×2), 62, 70 (×2), 70 (×2), 129 (×2), 144, 160, 191 (×2), 227 (×2), 238, 458, 462 (×2), 469 (×2) and 571 cm⁻¹. The whole spectrum's top is 574 cm⁻¹.", "On the zone's boundary, where a wave doubles the cell, the lowest mode at each point is 36 cm⁻¹ at M, 39 cm⁻¹ at L and 42 cm⁻¹ at A. The softest has 44% of its kinetic energy on Hf, 32% on Cs and 24% on F, and moves the atoms mostly perpendicular to c.", "Branches, with each element's share of their kinetic energy: 12 from 0 to 88 cm⁻¹ (50% Cs, 35% F, 16% Hf); 9 from 98 to 248 cm⁻¹ (93% F); 5 from 442 to 522 cm⁻¹ (90% F); 1 from 571 to 574 cm⁻¹ (100% F). The widest gap between them spans 194 cm⁻¹. The lowest gap runs from 88 to 98 cm⁻¹, and the frequency of its upper edge is 1.12 times that of its lower edge.", "The mean frequency is 197 cm⁻¹. By element it is 57 for Cs, 150 for Hf and 251 for F. At 298 K the root-mean-square displacement along one axis, averaged over all directions, is 0.151 Å for Cs, 0.119 Å for Hf and 0.183 Å for F.", "The zero-point energy is 36.6 meV per atom, and the vibrational free energy, with it, is −28 meV per atom at 298 K, −173 at 600 K and −423 at 1000 K. At 298 K the entropy is 37.2 and the heat capacity at constant volume 22.3 J/(K·mol of atoms), which is 89% of 3R. These leave out anharmonicity, thermal expansion and any part of the electrons or spins.", "Along (ζ, 0, 0), ζ = 0: 0 (×3), 53, 58, 59 (×2), 62, 70 (×2), 70 (×2), 129 (×2), 144, 160, 191 (×2), 227 (×2), 238, 458, 462 (×2), 469 (×2), 571; ζ = 1/4*: 21, 25, 43, 50, 52, 54, 58, 65, 69, 73, 76, 84, 128, 133, 150, 157, 192, 207, 225, 235, 239, 449, 462, 469, 478, 489, 574; ζ = 1/2: 36, 36, 44, 46, 46, 59, 64, 71, 76, 76, 78, 81, 126, 136, 154, 155, 196, 221, 226, 235, 242, 443, 463, 469, 484, 522, 572.", "Along (ζ, ζ, 0), ζ = 0: as above; ζ = 1/3*: 36, 43 (×2), 46, 58 (×2), 70 (×2), 72 (×2), 77, 81, 132 (×2), 154, 156, 204 (×2), 235, 240 (×2), 442, 466 (×2), 507 (×2), 572; ζ = 1/2: 36, 36, 44, 46, 46, 59, 64, 71, 76, 76, 78, 81, 126, 136, 154, 155, 196, 221, 226, 235, 242, 443, 463, 469, 484, 522, 572.", "Along (0, 0, ζ), ζ = 0: as above; ζ = 1/4: 24 (×2), 37, 54, 56 (×2), 66 (×2), 67, 70 (×2), 78, 119 (×2), 142, 192 (×2), 204, 230 (×2), 234, 459 (×2), 471 (×2), 504, 571; ζ = 1/2: 42 (×2), 49 (×2), 54, 64, 67 (×2), 69 (×2), 69, 73, 104 (×2), 140, 193 (×2), 215, 224, 233 (×2), 456 (×2), 472 (×2), 507, 573."]}, "run_times": {"this_calculation": ["The learned potential PET-OMAD, relaxation, and finite-displacement phonons in a supercell (144 atoms, 54 displacements): 21 s on 4 vCPUs (Intel Xeon).", "phonopy, phonon spectrum and thermal properties from given force constants (9 atoms): 2 s on 4 vCPUs (AMD EPYC).", "phonopy, phonon dispersion from given force constants (9 atoms): 2 s on 4 vCPUs (AMD EPYC).", "Together these used 1.7 vCPU-minutes."]}}